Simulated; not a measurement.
{"formula": "Cs3PaTe8", "space_group": "I-42m", "property": "effective masses", "method": {"name": "r²SCAN+rVV10 without spin–orbit coupling or phonons, as the bare bands' conductivity masses, averaged over each edge's carriers at 300 K", "program": "The DFT code and BoltzTraP2 26.3.1"}, "notes": ["A carrier's mass is the harmonic mean over directions.", "The distance to the next band is the least at one k-point, among the states within 0.1 eV of the edge.", "In reality an actinide's 5f bands are much changed by spin–orbit coupling and by correlation, which are left out, so the figures for any edge that is made of them are only a rough guide.", "Coordinates of k are in the reciprocal axes of the conventional cell.", "The remaining notes are on the crystal's structure and ground state.", "Few compounds of Pa have been made, so a missing competing phase is likelier than usual.", "Without spin–orbit coupling, a narrow gap in r²SCAN+rVV10 of a compound of Sb, Te, Hg or Tl can be too wide as well as too narrow.", "With spin–orbit coupling a gap in r²SCAN+rVV10 is usually too narrow, so it needn't be nearer the real one than the gap without."], "caution": "Some of these results are doubtful; see the notes after them.", "structure": {"cell": {"a": 9.763, "c": 11.075}, "sites": [["Cs", "2a", 0, 0, 0], ["Cs", "4d", 0, 0.5, 0.25], ["Pa", "2b", 0, 0, 0.5], ["Te", "8i", 0.1377, 0.1377, 0.2852], ["Te", "8i", 0.2254, 0.2254, 0.5089]], "relaxed_in": "r²SCAN+rVV10", "starting_structure": "a calculated one from the Alexandria database"}, "values": {"electron_mass_mₑ": 9.3, "electron_masses_by_direction_mₑ": {"in the ab plane": 10, "along c": 7.7}, "electron_density_of_states_mass_mₑ": 14, "effective_density_of_conduction_states_at_300_K_per_cm3": 1.3e+21, "conduction_bottom_at": "zone-boundary point k = (0.5, 0, 0.5)", "distance_to_the_next_conduction_band_eV": 0.0, "hole_mass_mₑ": 1.1, "hole_masses_by_direction_mₑ": {"in the ab plane": 1.1, "along c": 1.1}, "hole_density_of_states_mass_mₑ": 1.6, "effective_density_of_valence_states_at_300_K_per_cm3": 5.1e+19, "valence_top_at": "zone-boundary point k = (0.5, 0.5, 0)", "distance_to_the_next_valence_band_eV": 0.34}, "ground_state": {"method": "r²SCAN+rVV10", "program": "dft", "energy_above_hull_meV_per_atom": 24, "magnetic_order": "none"}, "notes_on_the_results": {"notes": ["HSE06 puts the conduction bottom at Γ, so the electrons' masses may differ from these."], "on_the_method": {"known_error": "We have no test on bands as narrow as its electrons', whose masses depend strongly on the functional, and whose real carriers often hop as small polarons."}}, "run_times": {"this_property": ["r²SCAN+rVV10 single point with band energies (12 atoms, 16 k-points, bands at 18 k-points): 38 s on 4 vCPUs (Intel Xeon).", "r²SCAN+rVV10 single point with band energies, 4 runs (12 atoms, 16 k-points): from 50 s (bands at 120 k-points) to 1.7 min (bands at 320 k-points) on 16 vCPUs (Intel Xeon), summing to 4.9 min.", "BoltzTraP2, band interpolation and Boltzmann transport (12 atoms, 11 bands, 275 irreducible k-points): 4 s on 4 vCPUs (Intel Xeon).", "Together these used 81 vCPU-minutes."]}}